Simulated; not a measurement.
{"formula": "CaAlF6", "space_group": "Fm-3m", "property": "magnetic moments under pressure", "method": {"name": "r²SCAN, from cells of slightly less and more volume with the shape and atoms relaxed, at 0 K", "program": "dft", "known_error": "In our tests of r²SCAN on three strongly magnetic metals, the net moment's fall with pressure was within 12% of the measured one in two of them, but three times too small in YFe₂, and in 29 crystals whose d ln m/d ln V was 1 or more, another meta-GGA found no magnetic order in half, and typically differed by a factor of two in the rest."}, "notes": ["The remaining notes are on the crystal's structure and ground state.", "r²SCAN can give a metal moments that are too large, or that the real one lacks, and can choose the wrong order."], "caution": "The crystal's structure or ground state is in some doubt; see the notes after the results.", "values": {"log_moment_slope_with_log_volume": 0.01, "hydrostatic_bulk_modulus_GPa": 62.0}, "structure": {"cell": {"a": 8.073}, "sites": [["Ca", "4a", 0, 0, 0], ["Al", "4b", 0.5, 0.5, 0.5], ["F", "24e", 0.2781, 0, 0]], "relaxed_in": "r²SCAN", "starting_structure": "a calculated one from the Alexandria database"}, "ground_state": {"method": "r²SCAN", "program": "dft", "energy_above_hull_meV_per_atom": 138, "magnetic_order": "ferromagnetic", "kind_of_order_is_decided_in_this_method": false}, "notes_on_the_results": {"notes": ["With 2% less and more volume (steps of 0.02 in ln V), and the shape and atoms relaxed, in the same magnetic order, the pressure changes by +1.30 and −1.18 GPa, which is a bulk modulus of 62.0 GPa.", "The integral of the spin density's size, which is 0.14 μB per atom, changes by −0.02% when squeezed and by +0.02% when stretched, so d ln m/d ln V is 0.01. The net moment doesn't change.", "The remaining notes are on the crystal's structure and ground state.", "The magnetic order is undecided, since the lowest states are too close to rank with confidence.", "The crystal's carriers and moments are those of holes in its anions' p bands. A functional without exact exchange spreads such holes too far, and so can a hybrid on the same symmetric structure. A real crystal would probably trap them, on single anions or in bonds between two, and not be a magnetic metal."]}, "run_times": {"this_property": ["r²SCAN relaxation in a fixed cell, 3 runs (8 atoms, 9×9×9 k-mesh, spin-polarised): from 9 s (1 step) to 11 s (3 steps) on 16 vCPUs (AMD EPYC), summing to 30 s."]}}